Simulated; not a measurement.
{"formula": "CaZnSnAs2", "space_group": "Cmc2_1", "property": "spin–orbit splittings at the band edges", "method": {"name": "r²SCAN with spin–orbit coupling", "program": "dft", "known_error": "In our tests on 11 semiconductors with no atom heavier than tellurium, r²SCAN's split-off energies were typically 5% under the measured ones (in Carrier and Wei, arXiv:cond-mat/0403409), while its gaps are usually too narrow, and its spin splittings have had only one test against measurement (Sakano et al., arXiv:1205.3005)."}, "notes": ["The bands, and so the gap, were made self-consistent with spin–orbit coupling, with no atom moved.", "Coordinates of k are in the reciprocal axes of the conventional cell."], "structure": {"cell": {"a": 4.095, "b": 14.641, "c": 8.237}, "sites": [["Ca", "4a", 0, 0.1757, 0], ["Zn", "4a", 0, 0.3967, 0.1929], ["Sn", "4a", 0, 0.0841, 0.3632], ["As", "4a", 0, 0.1957, 0.6355], ["As", "4a", 0, 0.4746, 0.4678]], "relaxed_in": "r²SCAN", "starting_structure": "a calculated one from the Open Quantum Materials Database"}, "values": {"r²SCAN_gap_without_the_coupling_eV": 0.98, "r²SCAN_gap_with_the_coupling_eV": 0.97, "valence_top_at": "near k = (0.01, 0.01, 0.29)", "conduction_bottom_at": "near k = (0.5, 0.46, 0)", "valence_spin_splitting_meV": 2, "conduction_spin_splitting_meV": 11, "conduction_spin_splitting_coefficient_α_eV_Å": 0.31}, "ground_state": {"method": "r²SCAN", "program": "dft", "energy_above_hull_meV_per_atom": 84, "magnetic_order": "none"}, "notes_on_the_results": {"notes": ["Without the coupling, neither edge is a threefold level that lies clear of the other bands, so no split-off energy is given.", "Spins at the valence edge: the band's two branches lie 2.3 meV apart. The edge lies 0.160 Å⁻¹ from the zone-boundary point k = (0, 0, 0.5), where time reversal makes them meet, and 116 meV higher than the band there. That is more than the splitting, so the edge has been moved by something else, and no linear coefficient describes it.", "Spins at the conduction edge: the band's two branches lie 11 meV apart. The edge lies 0.018 Å⁻¹ from the zone-boundary point k = (0.5, 0.5, 0), where time reversal makes them meet, and 2.5 meV lower than the band there. Near that point they part by 2αk, with a linear coefficient α of 0.31 eV Å roughly along [1 1 0], 0.15 along [0 0 1], and next to nothing at right angles to both. The spins turn the opposite way to k as k goes round the point, in Dresselhaus's pattern. Their component along any one axis makes up at most 82% of their squared length, with each direction of k weighted by its splitting squared. Rashba's pattern makes up 7% of the spins' squared length, with the same weights.", "The remaining notes are on the crystal's structure and ground state.", "At its size, the gap in r²SCAN is typically 20 to 40% too narrow, by our tests, and can be under half the real one."]}, "run_times": {"this_property": ["r²SCAN+SOC single point with band energies (10 atoms, 40 k-points, with a search for the band edges over many further k-points): 34 s on 16 vCPUs (AMD EPYC)."]}}